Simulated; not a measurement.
{"formula": "Cu3TaTeSe3", "space_group": "R3m", "property": "band gap under pressure", "method": {"name": "r²SCAN, from cells of slightly less and more volume with the shape and atoms relaxed, at 0 K", "program": "dft", "known_error": "In our tests of r²SCAN on nine mostly stiff crystals without moments, the gap's dE/d ln V was on average 1.0 eV from the measured one and its dE/dP 7 meV per GPa, though a soft crystal's error per GPa can be many times that."}, "notes": ["The slopes leave out spin–orbit coupling, which can change them.", "The remaining notes are on the crystal's structure and ground state.", "r²SCAN puts Cu's and Ag's filled d levels too high, so such a compound's gap is typically 0.6 to 1.1 eV too narrow, and can close."], "caution": "Some of these results are doubtful; see the notes after them.", "values": {"gap_slope_with_pressure_meV_per_GPa": -26.4, "gap_slope_with_log_volume_eV": 0.98, "least_direct_gap_slope_with_log_volume_eV": 1.08, "hydrostatic_bulk_modulus_GPa": 37.2}, "structure": {"cell": {"a": 8.197, "c": 9.766}, "sites": [["Cu", "9b", 0.1654, 0.8346, 0], ["Ta", "3a", 0, 0, 0.1674], ["Te", "3a", 0, 0, 0.4388], ["Se", "9b", 0.1716, 0.8284, 0.7498]], "relaxed_in": "r²SCAN", "starting_structure": "a guess, made by putting other elements into another crystal's structure, and relaxing or resizing it with learned potentials"}, "ground_state": {"method": "r²SCAN", "program": "dft", "energy_above_hull_meV_per_atom": 0, "band_gap_eV": 1.58, "band_gap_with_spin_orbit_eV": 1.5, "magnetic_order": "none"}, "notes_on_the_results": {"notes": ["With 2% less and more volume (steps of 0.02 in ln V), and the shape and atoms relaxed, the pressure changes by +0.78 and −0.70 GPa, which is a bulk modulus of 37.2 GPa. Each 1% of volume changes a by 0.36% and c by 0.29%.", "The r²SCAN gap changes by −21 meV when squeezed and by +19 meV when stretched, so dE/d ln V is 0.98 eV and dE/dP is −26.4 meV per GPa.", "The least direct gap changes by −23 meV when squeezed and by +20 meV when stretched, so its dE/d ln V is 1.08 eV and its dE/dP is −28.9 meV per GPa.", "A slope of under 1 eV in the volume is within the method's error, so even its sign is unsure."]}, "run_times": {"this_property": ["r²SCAN relaxation in a fixed cell, 5 runs (8 atoms, 256 k-points): from 10 s (1 step) to 21 s (5 steps) on 16 vCPUs (AMD EPYC), summing to 80 s.", "r²SCAN single point with band energies, 3 runs (8 atoms, 54 k-points, bands at 27 k-points): 16 to 17 s each on 4 vCPUs (AMD EPYC), summing to 49 s.", "Together these used 25 vCPU-minutes."]}}